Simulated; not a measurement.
{"formula": "C3H6F3O3SSe2", "space_group": "P-1", "property": "effective masses", "method": {"name": "r²SCAN+rVV10 without spin–orbit coupling or phonons, as the bare bands' conductivity masses, averaged over each edge's carriers at 300 K", "program": "The DFT code and BoltzTraP2 26.3.1", "known_error": "We have no test on crystals of molecules, whose masses depend strongly on the functional, and whose real carriers often hop as small polarons."}, "notes": ["A carrier's mass is the harmonic mean over directions.", "The distance to the next band is the least at one k-point, among the states within 0.1 eV of the edge.", "Values are capped at 50 mₑ. A heavier mass is only rough, and the interpolation's noise can make it far too light.", "Coordinates of k are in the reciprocal axes of the conventional cell."], "caution": "The crystal's structure or ground state is in some doubt; see the notes after the results.", "structure": {"cell": {"a": 7.173, "b": 7.363, "c": 9.65, "alpha": 76.43, "beta": 75.63, "gamma": 64.36}, "sites": [["C", "2i", 0.0919, 0.4931, 0.2891], ["C", "2i", 0.1732, 0.7815, 0.7989], ["C", "2i", 0.3649, 0.8337, 0.4322], ["H", "2i", 0.0741, 0.4735, 0.6979], ["H", "2i", 0.0674, 0.8585, 0.7208], ["H", "2i", 0.1178, 0.6148, 0.3161], ["H", "2i", 0.1768, 0.3464, 0.3488], ["H", "2i", 0.2564, 0.8718, 0.8056], ["H", "2i", 0.2807, 0.6289, 0.7773], ["O", "2i", 0.2622, 0.8776, 0.1833], ["O", "2i", 0.3681, 0.3101, 0.792], ["O", "2i", 0.4691, 0.0596, 0.2026], ["Se", "2i", 0.0089, 0.2351, 0.0159], ["Se", "2i", 0.2219, 0.4669, 0.0878], ["S", "2i", 0.4406, 0.8697, 0.2335], ["F", "2i", 0.206, 1.0033, 0.4749], ["F", "2i", 0.3008, 0.6801, 0.4768], ["F", "2i", 0.4753, 0.208, 0.5015]], "relaxed_in": "r²SCAN+rVV10", "starting_structure": "a measured one from the Crystallography Open Database"}, "values": {"electron_mass_mₑ": 0.91, "electron_masses_by_direction_mₑ": {"at 5° from b": 0.37, "at 11° from the normal to the bc plane": 1.7, "normal to the ab plane": "over 50"}, "electron_density_of_states_mass_mₑ": 2.2, "effective_density_of_conduction_states_at_300_K_per_cm3": 8.4e+19, "conduction_bottom_at": "Γ", "distance_to_the_next_conduction_band_eV": 2.07, "hole_mass_mₑ": 2.2, "hole_masses_by_direction_mₑ": {"along b": 0.8, "at 10° from the normal to the bc plane": 9.7, "normal to the ab plane": "over 50"}, "hole_density_of_states_mass_mₑ": 5.5, "effective_density_of_valence_states_at_300_K_per_cm3": 3.2e+20, "valence_top_at": "zone-boundary point k = (0, 0, 0.5)", "distance_to_the_next_valence_band_eV": 0.49}, "ground_state": {"method": "r²SCAN+rVV10", "program": "dft", "energy_above_hull_meV_per_atom": 272, "magnetic_order": "none"}, "notes_on_the_results": {"notes": ["The conduction band comes within 0.02 eV of its bottom at the zone-boundary point k = (0, 0, 0.5) too.", "Electrons, whose edge lies at Γ: 0.37 mₑ at 5° from b, 1.66 at 11° from the normal to the bc plane and 5300 normal to the ab plane, with a harmonic mean of 0.91. Their band comes within 0.02 eV of that edge at the zone-boundary point k = (0, 0, 0.5), where the gap counts as direct. Their density-of-states mass, with all bands and valleys, is 2.24 mₑ. At the edge's own wavevector, the next band lies 2.16 eV higher. Among the states within 0.1 eV of the edge, that vertical distance falls to about 2.07 eV.", "Holes, whose edge lies at the zone-boundary point k = (0, 0, 0.5): 0.80 mₑ along b, 9.70 at 10° from the normal to the bc plane and 1100 normal to the ab plane, with a harmonic mean of 2.21. Their density-of-states mass, with all bands and valleys, is 5.46 mₑ. At the edge's own wavevector, the next band lies 0.56 eV lower. Among the states within 0.1 eV of the edge, that vertical distance falls to about 0.49 eV.", "The remaining notes are on the crystal's structure and ground state.", "In our tests on crystals of molecules, so narrow a gap in r²SCAN+rVV10 was typically 25 to 40% narrower than HSE06's, which may itself be too narrow."]}, "run_times": {"this_property": ["r²SCAN+rVV10 single point with band energies, 5 runs (36 atoms, 24 k-points): from 16 s (bands at 266 k-points) to 68 s (bands at 286 k-points) on 16 vCPUs, summing to 3.0 min.", "BoltzTraP2, band interpolation and Boltzmann transport (36 atoms, 2 bands, 599 irreducible k-points): 7 s on 4 vCPUs (AMD EPYC).", "Together these used 49 vCPU-minutes."]}}